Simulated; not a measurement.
{"material": "amorphous SiO₂/largely crystalline HfO₂ with an oxide layer of 75% Ga and 25% Nb", "family": "dipole layers between amorphous silica and largely crystalline hafnia", "design": {"dopant": "Nb", "codopant": "Ga", "share": 75}, "added_cations_1e14_per_cm2": {"Ga": 5.44, "Nb": 1.81}, "method": "Learned potentials made this structure. NEP89 quenched the two films, and PET-MAD relaxed them, and then, with every mass set to 25 u, melted the middle of the stack at 5000 K, held it at 3200 K for 4.5 ps, cooled it to 1400 K in 9 ps and then to 100 K, and relaxed it. r²SCAN at 500 eV (PAW, Γ point, dipole correction) then relaxed it for up to 12 steps, towards 0.12 eV/Å. Atoms tagged 0 stayed where the potentials put them, and those tagged 2 moved as one body. The undoped stacks' and crystalline oxides' values were calculated beforehand in the DFT code, with the same PAW files. A threshold shift is the vacuum step of a blank, which is the same stack with a layer of HfO₂, less this stack's.", "check_against_measurements": "This method missed its check: for six elements, differences between mean shifts were 0.32 V off, where 0.25 was allowed and predicting no change gives 0.44. That supports a large change's direction, and not its size. The other quantities are unchecked. No measured shift was compared for Ga. No measured shift was compared for Nb.", "limits": "There is no silicon channel, gate metal or fixed charge, and the layer was put at the interface by hand. The potentials have no explicit long-range electrostatics. PET-MAD's energies favour large dipoles more than r²SCAN's do, so it probably exaggerates differences between layers. The slab's free faces can set its gap. The melt's height is fixed by an assumed volume for each oxide, which the added thickness mostly repeats.", "note": "This is one small glass. Its step scatters from glass to glass by 0.6 to 1.2 V, depending on the layer, so only the mean of many is a prediction. A state's shares are as the DFT code divides it among the atoms, and another division would give other shares.", "zero_of_the_shifts": "The blank only adds HfO₂ to HfO₂, which should shift nothing, yet its vacuum step lies 0.26 ± 0.05 V from that of the stack with no layer, for an unknown cause. So the zero of these shifts is unsure by about that much, and those from the blank were mostly more negative than the measured ones.", "threshold_shift_of_all_cells_V": {"mean": 0.107, "standard_error": 0.062, "cells": 126, "mean_from_the_stack_with_no_layer": 0.369}, "r2SCAN": {"vacuum_step_hafnia_less_silica_eV": -2.158, "slab_gap_eV": 4.145, "highest_filled_state_shares": {"O": 0.96, "Si": 0.0, "Hf": 0.02, "Ga": 0.01, "Nb": 0.0}, "lowest_empty_state_shares": {"O": 0.35, "Si": 0.0, "Hf": 0.23, "Ga": 0.01, "Nb": 0.41}, "threshold_shift_V": 0.868, "largest_force_left_eV_per_angstrom": 0.067, "dopants": {"Ga": {"effective_coordination_number": 3.99, "oxygen_bond_angstrom": 1.86, "share_of_its_oxygens_on_Si": 0.14, "share_of_its_oxygens_on_Hf": 0.71}, "Nb": {"effective_coordination_number": 4.9, "oxygen_bond_angstrom": 1.95, "share_of_its_oxygens_on_Si": 0.0, "share_of_its_oxygens_on_Hf": 0.73}}, "Si_O_Si_bridges": 46, "oxygens_on_one_Si": 4, "O_O_bonds": 0}, "structure_from_the_learned_potentials": {"cell_angstrom": [10.5, 10.5, 29.0], "elements": "O Si O Si O O O Si Si Si Si O O O O O O O Si O O O O O O O O Si Si O O O Si Si Si Si O O O O O Si O Si Si O O Si O O O Si Si Si O O Si O O O O O O O O O O Si Si O O Si O O O Hf Hf O O O O Hf Hf O O Hf O O O Hf Hf O Hf O O O O O O Hf Hf Hf O Hf Hf O O O O O O O O O Hf Hf Hf O O O O Hf Hf O O O Hf O O Hf O Hf Hf O Hf O O O O Hf O O O O O O O O O Ga Ga O O O Nb Ga O Ga Nb O Ga O O O Ga O", "tags": "0001110010001000011100110010001011000011000011100001111111001111101111101221112211222212211111211122221112111111111222212222221111212121221222221111111111111111111111", "positions_angstrom": [[5.39, 8.342, 5.83], [2.246, 3.444, 5.914], [2.34, 6.485, 7.898], [2.274, 8.952, 11.554], [9.059, 5.204, 10.682], [6.05, 9.209, 12.936], [1.194, 2.421, 5.196], [0.856, 8.887, 6.412], [7.798, 4.384, 10.072], [4.861, 2.137, 6.528], [2.404, 6.354, 6.269], [0.125, 1.775, 7.521], [9.539, 9.512, 10.439], [1.341, 10.381, 5.975], [5.27, 7.155, 8.146], [6.27, 3.005, 6.54], [5.158, 4.375, 8.389], [3.18, 3.642, 9.86], [1.523, 1.301, 11.265], [5.549, 6.75, 12.437], [3.773, 2.955, 5.621], [7.704, 4.504, 8.424], [8.735, 9.521, 12.965], [3.862, 4.802, 11.984], [3.962, 6.274, 5.9], [1.108, 8.76, 8.01], [2.344, 8.061, 10.188], [6.443, 4.4, 7.393], [5.823, 9.786, 6.444], [7.312, 9.922, 5.855], [7.279, 0.331, 10.262], [1.628, 7.661, 5.674], [5.451, 5.164, 12.145], [6.876, 1.782, 10.887], [0.986, 2.712, 8.501], [5.941, 8.342, 9.001], [6.418, 5.698, 6.401], [5.719, 9.681, 8.072], [2.513, 0.022, 11.231], [0.786, 8.811, 12.252], [4.353, 1.982, 8.079], [0.433, 1.247, 6.018], [5.031, 0.62, 5.97], [8.786, 10.09, 6.407], [10.002, 9.802, 11.966], [5.236, 8.477, 10.452], [3.527, 8.427, 12.432], [1.553, 7.498, 8.911], [9.752, 8.802, 6.144], [9.444, 0.815, 5.556], [1.853, 4.984, 5.579], [2.621, 4.003, 11.334], [0.092, 5.178, 10.14], [5.083, 8.236, 12.047], [0.116, 0.826, 11.959], [2.186, 2.59, 12.041], [7.332, 9.53, 13.843], [5.451, 2.358, 10.324], [0.121, 3.906, 9.148], [8.699, 10.322, 8.023], [7.536, 8.334, 9.279], [6.449, 4.875, 10.89], [5.852, 4.474, 13.553], [0.302, 6.616, 9.446], [1.356, 1.72, 9.717], [2.088, 3.343, 7.513], [1.294, 4.944, 11.231], [8.272, 9.791, 9.484], [4.547, 3.103, 9.206], [8.019, 2.814, 10.374], [9.015, 8.738, 17.68], [5.295, 6.881, 6.544], [8.842, 3.732, 19.764], [7.807, 0.535, 23.8], [7.479, 9.285, 21.986], [1.918, 4.524, 18.481], [4.787, 2.214, 19.756], [0.904, 8.623, 18.746], [10.248, 0.54, 23.749], [4.95, 9.292, 21.79], [6.915, 5.962, 15.664], [8.936, 10.128, 15.995], [1.116, 4.035, 22.275], [2.556, 4.034, 23.802], [4.997, 7.54, 23.748], [8.953, 5.785, 23.375], [5.833, 4.02, 20.156], [7.807, 4.035, 23.804], [2.23, 2.285, 21.987], [10.161, 2.313, 19.632], [5.429, 5.865, 19.45], [3.693, 0.464, 19.596], [9.098, 5.722, 19.838], [0.594, 2.92, 17.848], [2.557, 0.534, 23.801], [8.812, 0.668, 19.697], [4.72, 2.004, 14.747], [1.146, 3.809, 20.19], [7.479, 2.286, 21.988], [3.701, 5.784, 23.376], [3.702, 9.284, 23.375], [6.366, 4.037, 22.276], [4.366, 4.59, 16.402], [4.815, 2.704, 16.688], [9.772, 9.359, 19.66], [2.229, 9.285, 21.987], [4.183, 6.957, 15.291], [5.923, 7.622, 20.235], [1.846, 5.949, 16.875], [8.684, 1.189, 17.184], [6.033, 2.063, 18.146], [8.967, 7.683, 20.227], [0.849, 0.299, 16.866], [7.406, 5.992, 18.691], [2.268, 10.253, 18.277], [1.116, 0.535, 22.276], [8.953, 2.286, 23.377], [10.248, 4.04, 23.745], [10.202, 2.292, 21.791], [0.256, 5.903, 18.798], [7.808, 7.535, 23.801], [1.117, 7.535, 22.273], [8.952, 9.285, 23.376], [2.557, 7.534, 23.799], [10.201, 9.294, 21.79], [10.2, 5.794, 21.79], [5.172, 9.386, 19.545], [3.666, 8.706, 18.4], [6.174, 0.617, 20.19], [7.379, 7.414, 17.087], [2.229, 5.784, 21.987], [0.274, 7.347, 17.159], [6.366, 7.535, 22.275], [3.546, 3.168, 18.489], [6.366, 0.535, 22.275], [3.491, 0.98, 16.858], [7.479, 5.784, 21.989], [10.248, 7.54, 23.746], [2.181, 8.446, 16.531], [3.702, 2.284, 23.377], [4.952, 2.291, 21.793], [4.997, 4.039, 23.748], [4.998, 0.537, 23.747], [4.95, 5.794, 21.792], [6.812, 1.782, 12.475], [10.047, 0.846, 14.842], [7.304, 0.438, 14.699], [2.397, 10.338, 14.134], [9.103, 6.25, 16.679], [8.139, 4.624, 15.915], [5.27, 5.434, 15.04], [5.41, 7.008, 17.63], [6.581, 9.563, 18.098], [9.601, 3.672, 15.484], [3.511, 7.066, 17.007], [7.364, 0.77, 18.49], [3.467, 5.888, 18.855], [3.096, 1.2, 15.014], [0.18, 2.222, 15.985], [6.803, 3.204, 15.731], [6.521, 2.143, 14.201], [1.8, 2.572, 15.234], [10.332, 8.58, 15.477], [7.568, 8.627, 15.23], [1.3, 9.612, 15.303], [0.915, 0.484, 19.925]]}, "structure_after_r2SCAN": {"cell_angstrom": [10.5, 10.5, 29.0], "elements": "O Si O Si O O O Si Si Si Si O O O O O O O Si O O O O O O O O Si Si O O O Si Si Si Si O O O O O Si O Si Si O O Si O O O Si Si Si O O Si O O O O O O O O O O Si Si O O Si O O O Hf Hf O O O O Hf Hf O O Hf O O O Hf Hf O Hf O O O O O O Hf Hf Hf O Hf Hf O O O O O O O O O Hf Hf Hf O O O O Hf Hf O O O Hf O O Hf O Hf Hf O Hf O O O O Hf O O O O O O O O O Ga Ga O O O Nb Ga O Ga Nb O Ga O O O Ga O", "tags": "0001110010001000011100110010001011000011000011100001111111001111101111101221112211222212211111211122221112111111111222212222221111212121221222221111111111111111111111", "positions_angstrom": [[5.39, 8.342, 5.83], [2.246, 3.444, 5.914], [2.34, 6.485, 7.898], [2.426, 8.933, 11.492], [9.093, 5.175, 10.703], [6.227, 9.119, 12.99], [1.194, 2.421, 5.196], [0.856, 8.887, 6.412], [7.844, 4.358, 10.054], [4.861, 2.137, 6.528], [2.404, 6.354, 6.269], [0.125, 1.775, 7.521], [9.608, 9.436, 10.386], [1.341, 10.381, 5.975], [5.27, 7.155, 8.146], [6.27, 3.005, 6.54], [5.158, 4.375, 8.389], [3.245, 3.634, 9.885], [1.63, 1.271, 11.223], [5.654, 6.705, 12.393], [3.773, 2.955, 5.621], [7.704, 4.504, 8.424], [8.932, 9.419, 12.926], [3.938, 4.746, 12.04], [3.962, 6.274, 5.9], [1.108, 8.76, 8.01], [2.449, 8.044, 10.129], [6.443, 4.4, 7.393], [5.823, 9.786, 6.444], [7.312, 9.922, 5.855], [7.335, 0.276, 10.238], [1.628, 7.661, 5.674], [5.533, 5.119, 12.122], [6.961, 1.74, 10.828], [0.986, 2.712, 8.501], [5.941, 8.342, 9.001], [6.418, 5.698, 6.401], [5.719, 9.681, 8.072], [2.641, 0.006, 11.161], [0.941, 8.774, 12.181], [4.353, 1.982, 8.079], [0.433, 1.247, 6.018], [5.031, 0.62, 5.97], [8.786, 10.09, 6.407], [10.145, 9.732, 11.884], [5.32, 8.506, 10.479], [3.648, 8.392, 12.405], [1.553, 7.498, 8.911], [9.752, 8.802, 6.144], [9.444, 0.815, 5.556], [1.853, 4.984, 5.579], [2.688, 3.977, 11.359], [0.131, 5.158, 10.168], [5.214, 8.207, 12.066], [0.224, 0.763, 11.886], [2.265, 2.547, 12.036], [7.561, 9.441, 13.828], [5.523, 2.32, 10.302], [0.121, 3.906, 9.148], [8.699, 10.322, 8.023], [7.55, 8.297, 9.235], [6.478, 4.827, 10.835], [6.07, 4.428, 13.474], [0.336, 6.614, 9.503], [1.423, 1.726, 9.694], [2.088, 3.343, 7.513], [1.343, 4.898, 11.244], [8.314, 9.732, 9.465], [4.593, 3.085, 9.211], [8.087, 2.784, 10.314], [9.535, 8.624, 17.577], [5.295, 6.881, 6.544], [9.409, 3.616, 19.741], [8.42, 0.42, 23.679], [8.091, 9.17, 21.866], [2.442, 4.434, 18.35], [5.336, 2.097, 19.648], [1.434, 8.491, 18.682], [10.86, 0.425, 23.628], [5.563, 9.177, 21.67], [7.383, 5.888, 15.544], [9.367, 10.002, 15.86], [1.729, 3.92, 22.155], [3.168, 3.919, 23.681], [5.61, 7.425, 23.628], [9.565, 5.671, 23.255], [6.391, 3.901, 20.038], [8.419, 3.92, 23.683], [2.842, 2.17, 21.867], [10.735, 2.209, 19.539], [5.961, 5.743, 19.346], [4.263, 0.339, 19.483], [9.625, 5.608, 19.742], [1.092, 2.832, 17.756], [3.169, 0.42, 23.681], [9.38, 0.574, 19.56], [5.116, 1.971, 14.693], [1.738, 3.72, 20.078], [8.092, 2.172, 21.868], [4.314, 5.67, 23.256], [4.315, 9.169, 23.255], [6.979, 3.922, 22.156], [4.84, 4.55, 16.389], [5.285, 2.643, 16.618], [10.309, 9.241, 19.553], [2.841, 9.17, 21.866], [4.674, 6.93, 15.244], [6.484, 7.501, 20.119], [2.354, 5.885, 16.776], [9.184, 1.076, 17.042], [6.544, 1.938, 18.015], [9.494, 7.574, 20.13], [1.339, 0.208, 16.794], [7.939, 5.847, 18.588], [2.802, 10.154, 18.168], [1.728, 0.421, 22.155], [9.565, 2.171, 23.256], [10.86, 3.926, 23.625], [10.814, 2.178, 21.671], [0.749, 5.785, 18.662], [8.42, 7.42, 23.68], [1.729, 7.421, 22.153], [9.565, 9.17, 23.255], [3.169, 7.419, 23.679], [10.813, 9.18, 21.669], [10.813, 5.679, 21.67], [5.73, 9.266, 19.431], [4.193, 8.59, 18.315], [6.752, 0.503, 20.069], [7.874, 7.308, 16.996], [2.842, 5.669, 21.866], [0.773, 7.264, 17.048], [6.979, 7.421, 22.155], [4.072, 3.057, 18.407], [6.978, 0.42, 22.154], [3.972, 0.872, 16.781], [8.092, 5.67, 21.869], [10.86, 7.426, 23.626], [2.664, 8.395, 16.455], [4.314, 2.17, 23.257], [5.564, 2.176, 21.672], [5.609, 3.925, 23.628], [5.61, 0.422, 23.627], [5.563, 5.679, 21.671], [6.976, 1.691, 12.412], [10.513, 0.708, 14.753], [7.637, 0.363, 14.652], [2.818, 10.295, 14.045], [9.595, 6.162, 16.539], [8.616, 4.564, 15.788], [5.71, 5.38, 14.994], [5.926, 6.903, 17.559], [7.124, 9.455, 17.984], [10.04, 3.543, 15.414], [4.012, 6.996, 16.955], [7.906, 0.674, 18.381], [3.975, 5.793, 18.776], [3.524, 1.129, 14.954], [0.61, 2.101, 15.917], [7.239, 3.167, 15.614], [6.899, 2.07, 14.139], [2.236, 2.486, 15.195], [10.791, 8.486, 15.363], [7.912, 8.54, 15.19], [1.746, 9.543, 15.218], [1.485, 0.388, 19.828]]}, "run_times": ["melt and quench of 2 cells with the learned potential PET-MAD, 64 runs (166 atoms): 2,062 to 4,913 s each on 4 vCPUs (AMD EPYC, Intel Xeon).", "r²SCAN relaxation, 128 runs (166 atoms): 105 to 1,262 s each on 16 vCPUs (AMD EPYC, Intel Xeon).", "HSE06 single point, 4 runs (166 atoms): 441 to 734 s each on 16 vCPUs (AMD EPYC)."]}